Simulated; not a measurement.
{"material": "amorphous B₆₈N₃₂ at 3.021 g/cm³", "family": "covalent amorphous films", "design": {"base": "B", "second": "N", "second_percent": 32, "third": null, "third_percent": 0, "fourth": null, "fourth_percent": 0, "packing": 96}, "nominal_atomic_percent": {"B": 68.0, "N": 32.0}, "method": "One cell of this glass, which learned potentials quenched from the melt and DFT then relaxed. One cell's values scatter about the glass's. Springs hindered gas molecules from forming while it was hot, and where there is Si they also hinder any O from bonding to C or H. The density is an input. So fast a quench leaves far more dangling bonds than a real film has, and the composition may really crystallise or unmix. VASP then calculated the cells in r²SCAN+rVV10 at one k-point, without spin. A cell counts as relaxed if no force is over 0.15 eV/Å. A learned potential proposes how the ions follow a strain or a field, and directions in which it slides are pinned. That can leave one cell's modulus a fifth too high. The moduli are Voigt's averages, an upper bound. Neighbours are counted within 0.4 Å of the sum of their covalent radii but not across four-membered rings, and their means are over the atoms other than hydrogen. The mean bond length averages each kind of bond's median, and leaves out bonds to hydrogen. The formation energy is from the elements' crystals and molecules, whose runs had their own cutoff and k-meshes, with no correction. The electrons' responses are plain r²SCAN's. The spectrum is of independent electrons on a finer mesh, with the empty bands raised by HSE06's shift. The index is at 633 nm, from ε∞ in a finite field, with that spectrum's dispersion. A defect's absorption can pull a cell's index below √ε∞.", "check_against_measurements": {"summary": "Against measurements on deposited films, at their measured densities, this method's mean error, and its root-mean-square error in a change, were: Young's modulus 15% high and 31% (9 cases, and 4 with no value); index 31% high and 76% (10 cases, and 7 with no value); dielectric constant κ 4% low and 23% (13 cases, and 1 with no value). Over amorphous materials of all sorts, they were 1% high and 2% for 50 bond lengths, and 1% high and 13% for 53 coordination numbers. The index did no better than predicting no change. No formation energy or thermal conductivity was compared.", "properties": {"Young's modulus": {"bar": "missed, with an error in a change of 31%, against a bar of 22% and 143% for predicting no change", "least_change_taken_as_resolved": "37%"}, "dielectric constant κ": {"bar": "missed, with an error in a change of 23%, against a bar of 15% and 40% for predicting no change", "least_change_taken_as_resolved": "27%"}, "mean bond length": {"bar": "missed, with an error in a change of 2.7% among films, against a bar of 2% and 22% for predicting no change", "least_change_taken_as_resolved": "4%"}, "mean coordination number": {"bar": "missed, with an error in a change of 13% (15% among films), against a bar of 10% and 69% for predicting no change", "least_change_taken_as_resolved": "17%"}}, "failed": {"refractive index": "an error in a change of 76%, against a bar of 3.5% and 18% for predicting no change"}}, "atoms_in_the_cell": {"B": 68, "N": 32}, "density_g_per_cm3": 3.021, "mean_coordination": 4.5, "mean_bond_length_angstrom": 1.64, "formation_energy_ev_per_atom": -0.387, "pressure_gpa": 11.361, "failures": ["It gave no elastic constants. The learned potential, which proposes the ions' moves, kept sliding into other minima."], "structure_from_the_learned_potential": {"cubic_cell_side_angstrom": 8.664, "positions_angstrom": {"B": [[6.616, 6.205, 5.503], [3.859, 4.815, 1.214], [2.237, 2.738, 6.836], [7.938, 4.312, 2.11], [2.203, 6.452, 2.321], [1.789, 5.836, 0.772], [1.826, 2.425, 5.066], [6.826, 0.408, 8.515], [8.457, 3.161, 6.119], [4.583, 5.796, 7.447], [1.583, 8.146, 2.064], [0.813, 7.335, 0.579], [6.334, 4.097, 4.32], [6.901, 3.206, 3.001], [0.405, 3.462, 4.664], [2.969, 0.641, 1.902], [0.022, 4.184, 0.513], [2.527, 6.011, 5.823], [5.922, 3.892, 5.973], [4.696, 8.593, 2.968], [4.169, 7.796, 5.591], [7.772, 7.604, 6.568], [4.684, 3.213, 8.106], [7.347, 8.307, 2.106], [8.155, 1.268, 6.453], [4.687, 2.671, 6.188], [2.972, 7.597, 7.681], [3.65, 1.725, 7.271], [1.94, 3.946, 4.369], [2.31, 4.253, 7.813], [1.287, 0.952, 2.995], [3.293, 4.92, 4.643], [2.085, 3.088, 1.384], [0.476, 4.825, 3.447], [2.016, 1.254, 7.721], [0.965, 8.406, 5.108], [0.651, 2.408, 7.317], [6.133, 3.861, 1.466], [7.063, 8.616, 4.424], [5.071, 0.676, 0.634], [3.788, 7.305, 0.531], [3.329, 0.703, 4.452], [6.023, 1.39, 6.129], [2.355, 4.832, 3.08], [0.228, 6.489, 4.563], [7.138, 2.744, 7.977], [8.616, 3.041, 3.024], [1.344, 0.476, 0.482], [2.763, 1.754, 0.602], [3.182, 3.336, 5.372], [4.623, 3.719, 4.435], [5.187, 5.07, 3.479], [0.192, 5.498, 6.959], [5.457, 8.405, 6.369], [0.12, 8.388, 2.849], [6.154, 1.25, 1.831], [0.144, 1.591, 0.963], [5.698, 7.914, 7.973], [4.376, 0.958, 5.909], [1.642, 6.67, 7.923], [2.689, 6.909, 3.831], [4.304, 2.732, 2.981], [1.314, 8.307, 7.583], [5.812, 6.244, 1.198], [7.629, 2.603, 4.379], [7.567, 5.788, 2.912], [6.781, 4.705, 7.643], [7.921, 6.768, 0.335]], "N": [[4.228, 1.833, 0.016], [1.668, 6.97, 4.924], [6.57, 7.747, 5.583], [8.504, 2.749, 8.61], [3.187, 3.791, 2.166], [5.119, 6.7, 8.639], [5.227, 5.07, 1.89], [6.468, 5.64, 4.06], [8.474, 7.97, 4.202], [8.153, 6.17, 5.885], [5.737, 2.635, 2.257], [7.089, 6.763, 1.688], [6.098, 3.65, 8.633], [3.843, 4.506, 8.242], [6.895, 1.402, 7.414], [7.243, 1.356, 5.124], [7.245, 7.668, 7.978], [7.46, 0.84, 1.137], [6.207, 0.11, 3.082], [3.615, 6.789, 6.56], [1.512, 4.341, 0.506], [3.821, 1.293, 3.151], [5.794, 5.361, 6.613], [7.212, 3.587, 6.716], [0.272, 8.574, 6.461], [8.038, 5.318, 8.231], [3.173, 6.14, 1.251], [1.786, 0.947, 4.502], [3.839, 7.806, 4.121], [1.652, 5.424, 6.96], [4.153, 8.408, 1.482], [0.908, 2.228, 2.215]]}}, "structure_relaxed_by_dft": {"cubic_cell_side_angstrom": 8.664, "positions_angstrom": {"B": [[6.63, 6.211, 5.527], [3.903, 4.884, 1.205], [2.269, 2.753, 6.789], [7.967, 4.234, 2.144], [2.198, 6.44, 2.298], [1.798, 5.877, 0.777], [1.793, 2.403, 4.997], [6.796, 0.385, 8.488], [8.481, 3.251, 6.187], [4.608, 5.811, 7.457], [1.578, 8.074, 2.085], [0.861, 7.419, 0.511], [6.281, 4.055, 4.382], [6.862, 3.217, 3.016], [0.382, 3.383, 4.647], [2.948, 0.662, 1.874], [0.032, 4.173, 0.543], [2.516, 6.041, 5.777], [5.899, 3.871, 6.042], [4.698, 8.578, 2.943], [4.209, 7.754, 5.537], [7.788, 7.614, 6.557], [4.708, 3.24, 8.114], [7.327, 8.256, 2.07], [8.13, 1.289, 6.468], [4.61, 2.631, 6.209], [3.068, 7.818, 7.57], [3.63, 1.526, 7.295], [1.885, 3.94, 4.31], [2.342, 4.295, 7.746], [1.496, 0.848, 3.035], [3.264, 4.962, 4.591], [2.305, 3.302, 1.168], [0.509, 4.562, 3.344], [1.978, 1.343, 7.739], [0.972, 8.439, 5.122], [0.636, 2.488, 7.355], [6.132, 3.854, 1.493], [7.037, 0.013, 4.433], [5.063, 0.705, 0.655], [3.822, 7.334, 0.5], [3.395, 0.716, 4.468], [5.994, 1.39, 6.159], [2.319, 4.849, 3.042], [0.147, 6.6, 4.484], [7.142, 2.749, 8.021], [8.485, 2.836, 3.118], [1.386, 0.54, 0.457], [2.699, 1.788, 0.611], [3.142, 3.318, 5.301], [4.571, 3.702, 4.435], [5.213, 5.081, 3.513], [0.19, 5.425, 6.91], [5.468, 8.369, 6.37], [0.098, 8.436, 2.821], [6.131, 1.252, 1.804], [0.09, 1.483, 0.998], [5.716, 7.875, 7.959], [4.392, 0.914, 5.891], [1.725, 6.736, 7.916], [2.681, 6.901, 3.807], [4.289, 2.739, 2.986], [1.314, 8.326, 7.582], [5.873, 6.236, 1.222], [7.498, 2.693, 4.488], [7.731, 5.773, 3.084], [6.79, 4.718, 7.68], [7.974, 6.763, 0.31]], "N": [[4.216, 1.861, 8.661], [1.633, 6.992, 4.879], [6.583, 7.76, 5.571], [8.511, 2.737, 0.01], [3.214, 3.837, 2.144], [5.139, 6.696, 8.66], [5.252, 5.091, 1.919], [6.48, 5.609, 4.116], [8.461, 8.137, 4.201], [8.161, 6.194, 5.866], [5.724, 2.634, 2.273], [7.158, 6.724, 1.698], [6.096, 3.668, 0.005], [3.867, 4.533, 8.225], [6.88, 1.414, 7.429], [7.181, 1.396, 5.162], [7.252, 7.649, 7.956], [7.411, 0.784, 1.083], [6.197, 0.09, 3.083], [3.62, 6.81, 6.54], [1.544, 4.4, 0.473], [3.814, 1.303, 3.139], [5.803, 5.367, 6.642], [7.201, 3.607, 6.756], [0.281, 8.612, 6.467], [8.071, 5.31, 8.23], [3.187, 6.172, 1.214], [1.861, 0.909, 4.535], [3.863, 7.77, 4.089], [1.669, 5.504, 6.968], [4.138, 8.423, 1.469], [0.488, 1.703, 2.488]]}}, "run_times": ["melt and quenches on learned NEPs in LAMMPS, and an anneal on PET-MAD-S 1.6, 6 runs (100 atoms): 4,889 to 7,461 s each on 4 vCPUs (AMD EPYC).", "r²SCAN+rVV10 relaxation in VASP, 4 runs (100 atoms): 348 to 766 s each on 16 vCPUs (AMD EPYC, Intel Xeon).", "r²SCAN response to a field in VASP, 2 runs (100 atoms): 592 to 1,301 s each on 16 vCPUs (AMD EPYC, Intel Xeon).", "r²SCAN+rVV10 force constants in VASP, 2 runs (100 atoms): 586 to 637 s each on 16 vCPUs (AMD EPYC).", "r²SCAN+rVV10 elastic constants in VASP, 3 runs (100 atoms): 423 to 1,035 s each on 16 vCPUs (AMD EPYC, Intel Xeon).", "HSE06 levels in VASP, 3 runs (100 atoms): 49 to 71 s each on 16 vCPUs (AMD EPYC).", "r²SCAN optical spectrum in VASP, 3 runs (100 atoms): 169 to 326 s each on 16 vCPUs (AMD EPYC, Intel Xeon).", "r²SCAN response to a field in VASP, with no result: 3,509 s on 16 vCPUs (AMD EPYC).", "r²SCAN+rVV10 elastic constants in VASP, with no result: 351 s on 16 vCPUs (AMD EPYC)."]}